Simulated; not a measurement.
{"formula": "Hf2NbZn3", "space_group": "P4/mmm", "property": "magnetic ground state among collinear orders", "method": {"name": "r²SCAN", "program": "dft", "known_error": "On metals with no moment on V to Ni or in an f shell in our tests, it told rightly whether a magnet has a net moment or is an antiferromagnet in 4 of 7, gave moments to 7 of 18 that have no magnetic order, and made weak magnets' moments several times too large. Its competing phases and elements may have used any of our builds. Put on one zero, their energies agreed within 0.13 meV per atom in nine of ten, but about one magnetic run in fifty ended in another state."}, "notes": ["The moments are spins alone, and a site's is that within a sphere whose radius is about 0.4 of its atom's shortest bond.", "The values with spin–orbit coupling rest on a further run, with no atom moved and the spins started along c. All the others leave it out."], "caution": "Some of these results are doubtful; see the notes after them.", "values": {"magnetic_order": "antiferromagnetic", "kind_of_order_is_decided_in_this_method": true, "net_moment_μB_per_formula_unit": 0.0, "site_moments_μB": {"Nb": [0.33, -0.33]}, "with_spin_orbit": {"sizes_of_spin_moments_μB": {"Nb": 0.33}}, "without_it_on_the_same_k_points": {"sizes_of_spin_moments_μB": {"Nb": 0.34}}, "list_of_orders": [{"order": "the ground state's order (spins opposed in all of the Nb–Nb pairs at 3.37 Å)", "energy_meV_per_magnetic_atom": -1.8}, {"order": "no moments", "energy_meV_per_magnetic_atom": 0}]}, "structure": {"cell": {"a": 3.351, "c": 9.142}, "sites": [["Hf", "2g", 0, 0, 0.3263], ["Nb", "1a", 0, 0, 0], ["Zn", "1d", 0.5, 0.5, 0.5], ["Zn", "2h", 0.5, 0.5, 0.1571]], "relaxed_in": "r²SCAN", "starting_structure": "a calculated one from the Alexandria database"}, "ground_state": {"method": "r²SCAN", "program": "dft", "energy_above_hull_meV_per_atom": 90}, "notes_on_the_results": {"notes": ["By their coarse meshes of k-points, the list's energies can be several meV off.", "Spins are opposed in all of the Nb–Nb pairs at 3.35 Å and in none at 4.74 Å. The spins form alternating (111) layers, 2.3 Å apart. Only some starts reach its moments, and DFT often gives such a metal moments that the real one lacks, so this one's may not be real.", "This is the lowest state found from eight collinear starts. The list's distances and energies, per Nb, are from rougher runs with fewer k-points, on the structure relaxed from parallel spins. With the two compared states relaxed and with the full k-points, this state lies 8.5 meV per Nb below the state without moments."]}}